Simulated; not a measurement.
{"formula": "LiZnPSe4", "space_group": "I-4", "property": "phonon spectrum", "method": {"name": "harmonic phonons by finite displacements in r²SCAN+rVV10", "program": "The DFT code for the forces and phonopy 4.13 for the interpolation, with our own scripts for the force constants and sums", "known_error": "In our tests of r²SCAN on insulators without moments, the highest optical frequency at Γ, without any longitudinal shift, was typically 1.3% from the measured one (91 crystals) and the entropy at 298 K 1.2% (62), with nine in ten within about 6 and 4%, but one soft polar mode was 30% too low."}, "notes": ["The force constants are from frozen waves at 4 distinct wavevectors, on a superlattice that is at least 12 Å across.", "The LO–TO splitting is from Born charges and ε∞ found by perturbation theory with r²SCAN.", "The optical frequencies at Γ are without the shift of the longitudinal modes.", "The sums over the modes are given whether or not the crystal survives to each temperature, and leave out anharmonicity and thermal expansion.", "An instability between the calculated wavevectors could be missed, as could a weak one to a uniform strain.", "The Debye temperature is that of a Debye spectrum with the same mean frequency, and can lie far from the usual one, which rests on the sound waves.", "The dispersion's lines are in the reciprocal axes of the conventional cell, and run from Γ up to the wave that doubles the primitive cell. A point with * is interpolated, which is least sure for the lowest branches, and can make a real mode imaginary. At ζ = 0 the longitudinal modes have their shift for that direction.", "Wavevectors q are in the reciprocal axes of the conventional cell.", "The remaining notes are on the crystal's structure and ground state.", "The gap in r²SCAN+rVV10 is typically 20 to 30% too narrow, by our tests."], "values": {"has_imaginary_modes": false, "highest_frequency_cm-1": 462, "optical_frequencies_at_gamma_cm-1": [54, 54, 99, 106, 129, 129, 155, 157, 207, 221, 221, 232, 304, 356, 356, 390, 433, 433], "highest_longitudinal_frequency_at_gamma_cm-1": 455, "frequencies_at_zone_boundary_cm-1": {"q = (1/2, 0, 1/2)": [30, 46, 54, 66, 73, 91, 101, 117, 123, 150, 170, 204, 216, 225, 235, 302, 357, 364, 398, 443, 458], "q = (0, 0, 1)": [48, 48, 66, 66, 68, 94, 98, 112, 112, 139, 191, 194, 222, 222, 231, 313, 355, 355, 402, 462, 462], "q = (1/2, 1/2, 0)": [49, 53, 55, 61, 73, 88, 89, 115, 120, 154, 189, 206, 211, 220, 238, 304, 357, 365, 408, 441, 457]}, "dispersion_cm-1": {"(ζ, 0, 0)": {"ζ = 0": [0, 0, 0, 54, 57, 99, 106, 129, 132, 155, 157, 207, 221, 227, 232, 304, 356, 368, 390, 433, 455], "ζ = 1/4*": [26, 29, 41, 52, 65, 98, 100, 120, 128, 154, 165, 206, 218, 225, 235, 302, 357, 367, 393, 435, 456], "ζ = 1/2*": [45, 49, 52, 62, 74, 84, 96, 121, 124, 150, 171, 201, 218, 225, 236, 301, 357, 364, 399, 443, 458], "ζ = 3/4*": [49, 53, 60, 63, 71, 84, 95, 116, 125, 143, 182, 195, 221, 225, 233, 308, 355, 359, 402, 455, 461], "ζ = 1": [48, 48, 66, 66, 68, 94, 98, 112, 112, 139, 191, 194, 222, 222, 231, 313, 355, 355, 402, 462, 462]}, "(ζ, ζ, 0)": {"ζ = 0": [0, 0, 0, 54, 57, 99, 106, 129, 132, 155, 157, 207, 221, 227, 232, 304, 356, 368, 390, 433, 455], "ζ = 1/8*": [20, 21, 30, 55, 59, 98, 103, 126, 127, 156, 162, 207, 219, 225, 235, 303, 357, 368, 391, 435, 454], "ζ = 1/4*": [37, 39, 48, 59, 69, 93, 95, 119, 120, 156, 172, 207, 215, 224, 237, 302, 357, 367, 397, 440, 453], "ζ = 3/8*": [46, 50, 53, 62, 75, 85, 91, 116, 118, 155, 183, 209, 210, 222, 238, 303, 357, 366, 404, 441, 455], "ζ = 1/2": [49, 53, 55, 61, 73, 88, 89, 115, 120, 154, 189, 206, 211, 220, 238, 304, 357, 365, 408, 441, 457]}, "(0, 0, ζ)": {"ζ = 0": [0, 0, 0, 54, 54, 104, 106, 129, 129, 155, 157, 217, 221, 221, 232, 316, 356, 356, 403, 433, 433], "ζ = 1/4*": [21, 21, 30, 54, 54, 98, 107, 127, 127, 154, 161, 215, 221, 221, 233, 316, 356, 356, 403, 437, 437], "ζ = 1/2*": [37, 37, 57, 57, 57, 87, 106, 120, 120, 149, 171, 208, 222, 222, 233, 315, 355, 355, 403, 448, 448], "ζ = 3/4*": [46, 46, 63, 63, 70, 84, 103, 114, 114, 143, 182, 201, 222, 222, 232, 313, 355, 355, 402, 458, 458], "ζ = 1": [48, 48, 66, 66, 68, 94, 98, 112, 112, 139, 191, 194, 222, 222, 231, 313, 355, 355, 402, 462, 462]}}, "density_of_states": {"bin_width_cm-1": 25, "percent_of_modes": [1, 8, 15, 9, 7, 5, 6, 3, 12, 6, 0, 0, 5, 0, 10, 2, 3, 4, 5]}, "mean_frequency_cm-1": 201, "mean_frequency_by_element_cm-1": {"Li": 325, "Zn": 145, "P": 375, "Se": 141}, "debye_temperature_of_the_mean_frequency_K": 386, "widest_gap_cm-1": 63, "branch_groups": [{"branches": 15, "range_cm-1": [0, 238], "kinetic_energy_percent": {"Se": 75, "Zn": 20}}, {"branches": 1, "range_cm-1": [301, 316], "kinetic_energy_percent": {"Li": 87, "Se": 12}}, {"branches": 2, "range_cm-1": [355, 368], "kinetic_energy_percent": {"Li": 87}}, {"branches": 1, "range_cm-1": [390, 408], "kinetic_energy_percent": {"P": 78, "Se": 16}}, {"branches": 2, "range_cm-1": [433, 462], "kinetic_energy_percent": {"P": 81, "Se": 15}}], "zero_point_energy_meV_per_atom": 37.4, "vibrational_free_energy_meV_per_atom": {"50 K": 36, "100 K": 32, "200 K": 12, "298 K": -18, "600 K": -152, "1000 K": -387}, "vibrational_entropy_J_per_K_mol_atoms": {"50 K": 5.3, "100 K": 12.9, "200 K": 25.0, "298 K": 33.5, "600 K": 50.0, "1000 K": 62.5}, "isochoric_heat_capacity_J_per_K_mol_atoms": {"50 K": 8.0, "100 K": 14.2, "200 K": 20.3, "298 K": 22.5, "600 K": 24.3, "1000 K": 24.7}, "isochoric_specific_heat_at_298_K_J_per_g_K": 0.376, "mean_on_site_force_constant_N_per_m": {"Li": 45, "Zn": 102, "P": 287, "Se": 133}, "rms_displacement_along_one_axis_at_298_K_Å": {"Li": 0.163, "Zn": 0.131, "P": 0.108, "Se": 0.129}, "rms_displacement_along_one_axis_at_0_K_Å": {"Li": 0.094, "Zn": 0.051, "P": 0.048, "Se": 0.048}, "rms_displacement_by_axis_at_298_K_Å": {"Li": {"c": 0.189, "perpendicular to c": 0.149}, "Zn": {"c": 0.135, "perpendicular to c": 0.128}, "P": {"c": 0.107, "perpendicular to c": 0.108}, "Se": {"c": 0.145, "perpendicular to c": 0.121}}}, "structure": {"cell": {"a": 6.021, "c": 9.38}, "sites": [["Li", "2a", 0, 0, 0], ["Zn", "2b", 0, 0, 0.5], ["P", "2c", 0, 0.5, 0.25], ["Se", "8g", 0.2213, 0.2666, 0.3647]], "relaxed_in": "r²SCAN+rVV10", "starting_structure": "a calculated one, made by putting other elements into a structure from the Materials Project or the Crystallography Open Database and relaxing it with the learned potential PET-OMat"}, "ground_state": {"method": "r²SCAN+rVV10", "program": "dft", "energy_above_hull_meV_per_atom": 23, "magnetic_order": "none"}, "notes_on_the_results": {"notes": ["The zone's boundary is listed only where a wave doubles the cell. The softest mode there has 72% of its kinetic energy on Se and 21% on Zn."]}, "run_times": {"this_property": ["r²SCAN+rVV10 single point, 13 runs (7 atoms, 128 k-points): 19 to 42 s each on 4 vCPUs (Intel Xeon), summing to 7.2 min.", "r²SCAN+rVV10 single point, 38 runs (14 atoms, 64 k-points): 6 to 35 s each on 16 vCPUs, summing to 10 min.", "r²SCAN DFPT permittivity and Born charges with their ground state (7 atoms, 5×5×5 k-mesh, further k-points of its own for the field's response): 17 s on 16 vCPUs (Intel Xeon).", "phonopy, phonon spectrum and thermal properties from given force constants (7 atoms): 3 s on 4 vCPUs (Intel Xeon).", "phonopy, phonon density of states from given force constants (7 atoms): 2 s on 4 vCPUs (Intel Xeon).", "phonopy, phonon dispersion from given force constants (7 atoms): 1 s on 4 vCPUs (Intel Xeon).", "Together these used 3.3 vCPU-hours."]}}